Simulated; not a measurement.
{"formula": "LaCoGe3", "space_group": "I4mm", "property": "relaxed structure and ground state", "method": {"name": "HSEsol", "program": "dft", "in_general": "The crystal is relaxed with density functional theory in a plane-wave PAW code, using HSEsol, a hybrid of PBEsol with a quarter of exact exchange at short range, with spin. DFT starts from a learned potential's guess (PET-MAD or PET-OMat) where that lies near the starting structure, and from the starting structure too where the guess goes far. A few collinear magnetic orders are tried wherever a moment survives, and the relaxation keeps the starting symmetry unless such an order lowers it. All this is at 0 K, for perfectly ordered crystals, without zero-point energy, spin–orbit coupling, a Hubbard U or long-range dispersion forces. Here r²SCAN relaxes each crystal first and searches its magnetic orders. HSEsol then relaxes it again on a coarser k-mesh, and its energy is corrected to the usual mesh by the change that r²SCAN shows between the two. In HSE06, where we tested it, that leaves an error of about 2 meV per atom in an insulator, and up to 20 in a metal. Where both functionals give a crystal no moments and a gap of over 0.15 eV, and r²SCAN shows that the coarser mesh displaces its structure, that is corrected in the same way.", "caveats": ["The hcp Co that was compared keeps the crystal's symmetry. In our tests in HSE06, a state of its d orbitals with lower symmetry lay up to 0.11 eV per atom below that, though still above fcc Co.", "HSEsol keeps HSE06's screening length, which HSE06's authors chose partly by its agreement with 13 solids' measured band gaps."]}, "notes": ["HSEsol began from r²SCAN's result, and ran on a coarser k-mesh. Its energy is corrected to the usual mesh by the change that r²SCAN shows between the two, which in a metal leaves it uncertain by 5 to 20 meV per atom.", "The hcp Co that was compared keeps the crystal's symmetry. In our tests in HSE06, a state of its d orbitals with lower symmetry lay up to 0.11 eV per atom below that, though still above fcc Co."], "structure": {"cell": {"a": 4.284, "c": 9.704}, "sites": [["La", "2a", 0, 0, 0], ["Co", "2a", 0, 0, 0.3338], ["Ge", "2a", 0, 0, 0.5668], ["Ge", "4b", 0, 0.5, 0.2428]], "relaxed_in": "HSEsol", "starting_structure": "a measured one from the Crystallography Open Database", "before_relaxation": {"space_group": "I4mm", "cell": {"a": 4.35, "c": 9.868}, "sites": [["La", "2a", 0, 0, 0], ["Co", "2a", 0, 0, 0.3361], ["Ge", "2a", 0, 0, 0.5659], ["Ge", "4b", 0, 0.5, 0.2353]]}}, "values": {"volume_Å3_per_atom": 17.81, "density_g_per_cm3": 7.75, "formation_energy_eV_per_atom": -0.565, "band_gap_eV": 0.0, "magnetic_order": "none"}, "measured": ["Measured at an unlisted temperature: a = 4.350 Å and c = 9.868 Å (Pecharsky et al., Physical Review B 47, 11839, 1993; COD 1527923). The relaxed volume is 4.6% smaller. In the measured cell, the relaxed fractional coordinates put every atom within 0.05 Å of its measured place."], "notes_on_the_results": {"notes": ["Relaxed LaCoGe₃: space group I4mm, 5 atoms in the primitive cell, 17.81 Å³ per atom, 7.75 g/cm³", "Neighbours: La has 12 Ge (4 at 3.10, 4 at 3.18 and 4 at 3.29 Å) and 5 Co (1 at 3.24 and 4 at 3.43 Å). Co has 5 Ge (1 at 2.26 and 4 at 2.32 Å) and 5 La (1 at 3.24 and 4 at 3.43 Å). Ge1 has 1 Co at 2.26 Å, 4 Ge at 2.74 Å and 4 La at 3.10 Å. Ge2 has 2 Co at 2.32 Å (135° apart), 6 Ge (2 at 2.74 and 4 at 3.03 Å) and 4 La (2 at 3.18 and 2 at 3.29 Å).", "Formation energy: −0.565 eV per atom, from double hcp La (space group P6_3/mmc), ferromagnetic fcc Co (space group Fm-3m; HSEsol puts this form 172 meV per atom lower than hcp Co) and Ge (space group Fd-3m).", "Magnetism: no moments. No lower state with moments came from a search in r²SCAN, or from a start with high spins in HSEsol.", "r²SCAN had relaxed the crystal to 18.58 Å³ per atom.", "Band gap (HSEsol): none, so it is a metal."]}, "run_times": {"this_calculation": ["r²SCAN single point, 13 runs: from 7 s (5 atoms, 147 k-points) to 30 s (10 atoms, 216 k-points, spin-polarised, light settings) on 4 vCPUs (AMD EPYC), summing to 3.0 min.", "r²SCAN single point (10 atoms, 256 k-points, spin-polarised, light settings): 16 s on 16 vCPUs (AMD EPYC).", "r²SCAN relaxation (5 atoms, 400 k-points, 4 steps): 13 s on 4 vCPUs (AMD EPYC).", "HSEsol single point, 3 runs (5 atoms, 147 k-points): from 50 s to 2.2 min (spin-polarised) on 16 vCPUs, summing to 4.5 min.", "HSEsol relaxation (5 atoms, 147 k-points, 6 steps): 13 min on 16 vCPUs (AMD EPYC).", "Together these used 4.9 vCPU-hours."]}}